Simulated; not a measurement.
{"material": "amorphous Al₀.₅Y₀.₅O₁.₂₉N₀.₁₄ on Ge", "family": "amorphous insulators on silicon, germanium and other cubic channels", "design": {"channel": "Ge", "host": "Al", "guest": "Y", "share": 0.5, "nitrogen": 0.1}, "what": "one periodic stack of amorphous Al₀.₅Y₀.₅O₁.₂₉N₀.₁₄ and Ge(001), with two interfaces", "formula": "Al28Y28Ge88N10O85", "method": "A stack is periodic, with two abrupt interfaces on Ge(001), and has no native oxide, interlayer, hydrogen or fixed charge. The insulator has just enough extra anions to take the electrons of the faces' cut bonds. The insulator was melted and quenched between the faces by the learned potential PET-MAD, with every mass set to 25 u, under restraints that keep the channel whole, its back bonds free of anions, the anions apart and the film unpolarised. Then r²SCAN relaxed it for up to about eight steps at one k-point, with the channel's inner planes held, and lined up the two sides by the potentials at their atoms. The insulator's edges are medians over 6 cells of the glass alone, which PET-MAD quenched and r²SCAN relaxed. They are from PBE0 with 1/ε∞ of exact exchange, in one snapshot of PET-MAD's zero-point and 300 K vibrations. The channel's edges are HSE06's at r²SCAN's lattice, with the valence edge raised as spin–orbit coupling raises r²SCAN's. The code is our DFT code, but for the channel's lattice and spin–orbit shift and the glass's ε∞, which are VASP's.", "check_against_measurements": {"summary": "This method failed its check, against internal photoemission from one group on 12 channels and photoemission from seven groups on silicon. Between channels, a change in the insulator's conduction edge over the channel's valence edge was 0.68 eV off (root mean square), where 0.5 was allowed and predicting no change gives 0.70. A change of insulator was 0.69 eV off for electrons, against 0.64, and 0.87 for holes, against 0.92. Without silica, both were about twice as far off as predicting no change. Against internal photoemission, the conduction edges of insulators other than silica lay 0.5 eV too low on silicon, on average, and 0.5 eV too high on germanium. Barriers for holes were 0.7 eV too high on average, and Al₂O₃'s and HfO₂'s on silicon 0.9 to 2.3 eV too high. Nine of the alloy channels weren't compared, SiGe among them. The channel's gap, which the barrier for electrons subtracts, is unchecked, as are the density, the permittivity and the bonds.", "properties": {}}, "caveats": ["The potential feels no long-range field, and it sets where the ions near the interface end up, and so the interface's dipole. Melting eight pairs again in r²SCAN moved their mean barriers by up to 0.7 eV, and the standard errors leave that out.", "A stack has a gap if r²SCAN gives it over 0.3 eV at its one k-point. The others are averaged in, and the mean is unsound if they are the majority.", "By our own rule, a cell is partly crystallised if its cations' strongest Bragg peak is over half a perfect crystal's. Glassy ones have 0.15 to 0.4 of it, and some lie between.", "The hybrid's gaps of these glasses can miss those of real films by about 2 eV either way. Silica's is 9.9 eV against a measured 8.9 (Afanas'ev and Stesmans, 2000)."], "against_photoemission": "This very pair wasn't compared. In the check's Al₂O₃ on Ge, the insulator's conduction edge over the channel's valence edge is 0.58 eV above one group's measured value, and the barrier for holes is 0.48 eV above what follows from that group's gap of the insulator. Nitrogen moves the valence edge, and this design may miss by another amount.", "this_stack": {"electron_barrier_ev": 3.35, "hole_barrier_ev": 1.511, "r2scan_gap_at_one_k_point_ev": 0.014}, "mean_of_all_stacks": {"electron_barrier_ev": 2.642, "hole_barrier_ev": 2.221, "percent_with_a_gap": 60.0}, "partly_crystallised": false, "strongest_bragg_peak_of_the_cations": 0.187, "mean_atom_of_the_channel_faces": {"bonds_to_insulator_anions": 1.812, "bonds_to_insulator_cations": 0.062, "bonds_along_the_face": 0.125, "share_with_under_four_bonds": 0.062}, "largest_force_left_ev_angstrom": 0.288, "quench_ps": 13.8, "structure_from_learned_potential": {"lattice_angstrom": [[11.361, 0.0, 0.0], [0.0, 11.361, 0.0], [0.0, 0.0, 32.59]], "sites_fractional": [["Ge", 0.9799, 0.9699, 0.4407], ["Ge", 0.308, 0.289, 0.432], ["Ge", 0.0203, 0.5246, 0.4252], ["Ge", 0.2395, 0.7419, 0.4362], ["Ge", 0.5343, 0.0264, 0.4438], ["Ge", 0.7168, 0.2421, 0.4381], ["Ge", 0.4676, 0.4498, 0.4291], ["Ge", 0.7585, 0.765, 0.4343], ["Ge", 0.1371, 0.3691, 0.3929], ["Ge", 0.3849, 0.1171, 0.3947], ["Ge", 0.1223, 0.8777, 0.3924], ["Ge", 0.3814, 0.6244, 0.3948], ["Ge", 0.6234, 0.3686, 0.3866], ["Ge", 0.8718, 0.1244, 0.3993], ["Ge", 0.6291, 0.8899, 0.3928], ["Ge", 0.8695, 0.6325, 0.3882], ["Ge", 0.9982, 0.2464, 0.3524], ["Ge", 0.2509, 0.0018, 0.3504], ["Ge", 0.0025, 0.7528, 0.3474], ["Ge", 0.2531, 0.5038, 0.3488], ["Ge", 0.497, 0.2423, 0.3468], ["Ge", 0.7563, 0.0063, 0.3492], ["Ge", 0.504, 0.7553, 0.3513], ["Ge", 0.7493, 0.4999, 0.3476], ["Ge", 0.125, 0.125, 0.305], ["Ge", 0.375, 0.375, 0.305], ["Ge", 0.125, 0.625, 0.305], ["Ge", 0.375, 0.875, 0.305], ["Ge", 0.625, 0.125, 0.305], ["Ge", 0.875, 0.375, 0.305], ["Ge", 0.625, 0.625, 0.305], ["Ge", 0.875, 0.875, 0.305], ["Ge", 0.0, 0.0, 0.2614], ["Ge", 0.25, 0.25, 0.2614], ["Ge", 0.0, 0.5, 0.2614], ["Ge", 0.25, 0.75, 0.2614], ["Ge", 0.5, 0.0, 0.2614], ["Ge", 0.75, 0.25, 0.2614], ["Ge", 0.5, 0.5, 0.2614], ["Ge", 0.75, 0.75, 0.2614], ["Ge", 0.125, 0.375, 0.2179], ["Ge", 0.375, 0.125, 0.2179], ["Ge", 0.125, 0.875, 0.2179], ["Ge", 0.375, 0.625, 0.2179], ["Ge", 0.625, 0.375, 0.2179], ["Ge", 0.875, 0.125, 0.2179], ["Ge", 0.625, 0.875, 0.2179], ["Ge", 0.875, 0.625, 0.2179], ["Ge", 0.0, 0.25, 0.1743], ["Ge", 0.25, 0.0, 0.1743], ["Ge", 0.0, 0.75, 0.1743], ["Ge", 0.25, 0.5, 0.1743], ["Ge", 0.5, 0.25, 0.1743], ["Ge", 0.75, 0.0, 0.1743], ["Ge", 0.5, 0.75, 0.1743], ["Ge", 0.75, 0.5, 0.1743], ["Ge", 0.125, 0.125, 0.1307], ["Ge", 0.375, 0.375, 0.1307], ["Ge", 0.125, 0.625, 0.1307], ["Ge", 0.375, 0.875, 0.1307], ["Ge", 0.625, 0.125, 0.1307], ["Ge", 0.875, 0.375, 0.1307], ["Ge", 0.625, 0.625, 0.1307], ["Ge", 0.875, 0.875, 0.1307], ["Ge", 0.0022, 0.0002, 0.085], ["Ge", 0.248, 0.2487, 0.0865], ["Ge", 0.0005, 0.5021, 0.0848], ["Ge", 0.2516, 0.7488, 0.0857], ["Ge", 0.5099, 0.996, 0.0868], ["Ge", 0.7464, 0.2498, 0.085], ["Ge", 0.5033, 0.5011, 0.0866], ["Ge", 0.7567, 0.7431, 0.0851], ["Ge", 0.1224, 0.3726, 0.0412], ["Ge", 0.3856, 0.128, 0.047], ["Ge", 0.1317, 0.8767, 0.0415], ["Ge", 0.3851, 0.6294, 0.0419], ["Ge", 0.6346, 0.3906, 0.0411], ["Ge", 0.8664, 0.1164, 0.0409], ["Ge", 0.6471, 0.8805, 0.0414], ["Ge", 0.881, 0.6229, 0.0367], ["Ge", 0.9707, 0.2611, 0.9977], ["Ge", 0.2758, 0.9991, 0.0018], ["Ge", 0.007, 0.7652, 0.9922], ["Ge", 0.2748, 0.4802, 0.0004], ["Ge", 0.4831, 0.2747, 0.004], ["Ge", 0.7973, 0.9629, 0.9888], ["Ge", 0.4938, 0.7836, 0.9994], ["Ge", 0.7591, 0.4997, 0.9872], ["N", 0.6804, 0.6545, 0.5606], ["O", 0.3685, 0.8776, 0.9819], ["O", 0.9363, 0.274, 0.8479], ["O", 0.3192, 0.0619, 0.7189], ["O", 0.533, 0.6345, 0.7432], ["Y", 0.3211, 0.7526, 0.9227], ["Y", 0.6234, 0.8529, 0.9011], ["O", 0.9482, 0.7901, 0.7143], ["O", 0.9033, 0.5152, 0.7065], ["Al", 0.8403, 0.5572, 0.6596], ["O", 0.6756, 0.978, 0.5401], ["O", 0.4408, 0.8563, 0.8793], ["O", 0.5118, 0.2188, 0.738], ["Y", 0.0006, 0.1043, 0.8343], ["O", 0.3496, 0.2602, 0.8841], ["O", 0.5876, 0.0221, 0.7754], ["Al", 0.6323, 0.1232, 0.9318], ["O", 0.8855, 0.0409, 0.6546], ["Y", 0.2373, 0.4648, 0.7561], ["O", 0.7611, 0.8468, 0.6165], ["O", 0.9316, 0.656, 0.6321], ["O", 0.5244, 0.7394, 0.9488], ["O", 0.0392, 0.4332, 0.7643], ["Y", 0.5237, 0.8336, 0.7584], ["N", 0.9307, 0.8911, 0.9709], ["Y", 0.0745, 0.9745, 0.9213], ["O", 0.7598, 0.5915, 0.7807], ["Y", 0.6319, 0.8061, 0.6601], ["Y", 0.6796, 0.2838, 0.6198], ["Y", 0.7183, 0.3974, 0.8097], ["Y", 0.4018, 0.4362, 0.8481], ["O", 0.0602, 0.9988, 0.4836], ["Al", 0.3067, 0.5054, 0.5646], ["O", 0.5291, 0.4453, 0.4789], ["O", 0.3566, 0.8133, 0.7165], ["Al", 0.4993, 0.1473, 0.7865], ["Al", 0.6754, 0.6499, 0.8257], ["O", 0.993, 0.619, 0.8329], ["O", 0.1437, 0.1213, 0.8804], ["O", 0.1911, 0.7984, 0.6631], ["N", 0.782, 0.0335, 0.831], ["O", 0.9303, 0.587, 0.9221], ["O", 0.4891, 0.2736, 0.6381], ["O", 0.115, 0.1293, 0.7792], ["O", 0.62, 0.9882, 0.6826], ["Al", 0.8317, 0.859, 0.7415], ["O", 0.1224, 0.6326, 0.4484], ["O", 0.2636, 0.7764, 0.4874], ["O", 0.4969, 0.8959, 0.5798], ["Y", 0.4727, 0.112, 0.6804], ["O", 0.118, 0.0125, 0.6717], ["Y", 0.8637, 0.7228, 0.5763], ["O", 0.9686, 0.8934, 0.5865], ["Y", 0.5466, 0.5749, 0.599], ["N", 0.8289, 0.0206, 0.7361], ["O", 0.8697, 0.4368, 0.544], ["O", 0.1195, 0.0942, 0.5691], ["Y", 0.3489, 0.0537, 0.874], ["O", 0.106, 0.7183, 0.951], ["Al", 0.7588, 0.0625, 0.6868], ["Y", 0.0552, 0.1554, 0.6298], ["O", 0.7813, 0.3474, 0.4729], ["Y", 0.6896, 0.5118, 0.5157], ["Al", 0.2488, 0.053, 0.7675], ["Al", 0.9168, 0.3709, 0.4984], ["N", 0.6963, 0.7866, 0.7269], ["O", 0.7253, 0.2146, 0.9001], ["Al", 0.2507, 0.7877, 0.7572], ["N", 0.2579, 0.8174, 0.5725], ["Al", 0.6723, 0.1301, 0.8565], ["Y", 0.489, 0.2846, 0.517], ["O", 0.0295, 0.276, 0.4954], ["O", 0.3455, 0.7991, 0.7985], ["Y", 0.815, 0.0175, 0.5891], ["Al", 0.4213, 0.7473, 0.8406], ["Al", 0.2996, 0.7088, 0.5356], ["N", 0.6997, 0.9864, 0.9477], ["O", 0.9735, 0.9343, 0.8673], ["O", 0.8904, 0.8235, 0.7904], ["O", 0.5946, 0.5165, 0.8369], ["O", 0.5646, 0.7558, 0.8196], ["Al", 0.0799, 0.5621, 0.9312], ["Al", 0.5572, 0.0351, 0.5718], ["Y", 0.0074, 0.8367, 0.6541], ["Al", 0.9133, 0.3697, 0.591], ["O", 0.3612, 0.0867, 0.8046], ["O", 0.1782, 0.6526, 0.7495], ["Al", 0.6847, 0.6223, 0.7304], ["Y", 0.3021, 0.646, 0.6737], ["O", 0.6909, 0.6912, 0.4749], ["Y", 0.0154, 0.0792, 0.7237], ["Al", 0.0735, 0.6135, 0.5035], ["O", 0.8675, 0.3741, 0.979], ["Al", 0.6544, 0.2783, 0.729], ["O", 0.3092, 0.2534, 0.4848], ["O", 0.3358, 0.3511, 0.5599], ["O", 0.5836, 0.2256, 0.8249], ["O", 0.6014, 0.3915, 0.5623], ["O", 0.4519, 0.7239, 0.6357], ["Y", 0.1085, 0.9073, 0.5427], ["Y", 0.2008, 0.2657, 0.923], ["Al", 0.259, 0.9336, 0.6873], ["O", 0.4947, 0.918, 0.4779], ["Y", 0.8772, 0.3443, 0.9076], ["O", 0.3597, 0.356, 0.9811], ["Y", 0.9716, 0.6487, 0.7643], ["O", 0.2277, 0.0819, 0.9595], ["Y", 0.5866, 0.8095, 0.5268], ["O", 0.6947, 0.6069, 0.672], ["O", 0.2319, 0.9009, 0.8997], ["Al", 0.3734, 0.8516, 0.6095], ["O", 0.1968, 0.5669, 0.5311], ["O", 0.2259, 0.5297, 0.9519], ["O", 0.4176, 0.4254, 0.7825], ["O", 0.5399, 0.202, 0.9623], ["O", 0.9739, 0.5077, 0.478], ["N", 0.7703, 0.7415, 0.8631], ["O", 0.5609, 0.0564, 0.8872], ["O", 0.8272, 0.4754, 0.8593], ["O", 0.0063, 0.2095, 0.948], ["Y", 0.0448, 0.4331, 0.8338], ["Al", 0.7387, 0.0741, 0.7784], ["Y", 0.1663, 0.2425, 0.535], ["O", 0.749, 0.2327, 0.7686], ["O", 0.6372, 0.4305, 0.7356], ["O", 0.3661, 0.9667, 0.6468], ["O", 0.7019, 0.2121, 0.6836], ["O", 0.2256, 0.443, 0.8234], ["N", 0.5957, 0.1656, 0.464], ["Al", 0.0079, 0.3998, 0.7113], ["O", 0.4478, 0.1496, 0.5648], ["O", 0.0036, 0.2515, 0.6934], ["Al", 0.3791, 0.2518, 0.6022], ["O", 0.8689, 0.863, 0.4538], ["O", 0.1409, 0.4462, 0.6861], ["Al", 0.4904, 0.4874, 0.7411], ["O", 0.067, 0.3598, 0.5998], ["O", 0.6475, 0.1012, 0.6083], ["Al", 0.8803, 0.6221, 0.8722], ["O", 0.1726, 0.9203, 0.7516], ["O", 0.3665, 0.6309, 0.8704], ["O", 0.2452, 0.252, 0.63], ["O", 0.8181, 0.4325, 0.6274], ["Al", 0.8507, 0.8766, 0.8394], ["O", 0.0037, 0.7273, 0.5264], ["O", 0.0783, 0.4196, 0.9046], ["O", 0.8707, 0.2188, 0.5932], ["N", 0.4226, 0.6119, 0.5491], ["O", 0.2739, 0.5116, 0.6176], ["Al", 0.1828, 0.3971, 0.6371], ["O", 0.374, 0.4947, 0.7062]]}, "structure_after_r2scan": {"lattice_angstrom": [[11.361, 0.0, 0.0], [0.0, 11.361, 0.0], [0.0, 0.0, 32.59]], "sites_fractional": [["Ge", 0.9837, 0.9839, 0.4404], ["Ge", 0.3083, 0.2931, 0.4275], ["Ge", 0.013, 0.5242, 0.4257], ["Ge", 0.2294, 0.7393, 0.4384], ["Ge", 0.5243, 0.03, 0.444], ["Ge", 0.7056, 0.2443, 0.4413], ["Ge", 0.463, 0.4534, 0.4286], ["Ge", 0.7638, 0.7769, 0.4378], ["Ge", 0.1328, 0.3728, 0.3924], ["Ge", 0.3835, 0.1203, 0.3919], ["Ge", 0.1221, 0.8797, 0.3937], ["Ge", 0.3758, 0.6281, 0.3961], ["Ge", 0.6215, 0.3712, 0.3877], ["Ge", 0.8655, 0.1326, 0.4004], ["Ge", 0.6277, 0.8932, 0.3945], ["Ge", 0.8655, 0.6367, 0.3897], ["Ge", 0.9965, 0.2477, 0.3519], ["Ge", 0.2508, 0.0011, 0.3495], ["Ge", 0.0018, 0.7539, 0.3483], ["Ge", 0.2524, 0.5057, 0.3489], ["Ge", 0.4994, 0.2446, 0.3461], ["Ge", 0.756, 0.0059, 0.3499], ["Ge", 0.5038, 0.7559, 0.3519], ["Ge", 0.7481, 0.5006, 0.3479], ["Ge", 0.125, 0.125, 0.305], ["Ge", 0.375, 0.375, 0.305], ["Ge", 0.125, 0.625, 0.305], ["Ge", 0.375, 0.875, 0.305], ["Ge", 0.625, 0.125, 0.305], ["Ge", 0.875, 0.375, 0.305], ["Ge", 0.625, 0.625, 0.305], ["Ge", 0.875, 0.875, 0.305], ["Ge", 0.0, 0.0, 0.2614], ["Ge", 0.25, 0.25, 0.2614], ["Ge", 0.0, 0.5, 0.2614], ["Ge", 0.25, 0.75, 0.2614], ["Ge", 0.5, 0.0, 0.2614], ["Ge", 0.75, 0.25, 0.2614], ["Ge", 0.5, 0.5, 0.2614], ["Ge", 0.75, 0.75, 0.2614], ["Ge", 0.125, 0.375, 0.2179], ["Ge", 0.375, 0.125, 0.2179], ["Ge", 0.125, 0.875, 0.2179], ["Ge", 0.375, 0.625, 0.2179], ["Ge", 0.625, 0.375, 0.2179], ["Ge", 0.875, 0.125, 0.2179], ["Ge", 0.625, 0.875, 0.2179], ["Ge", 0.875, 0.625, 0.2179], ["Ge", 0.0, 0.25, 0.1743], ["Ge", 0.25, 0.0, 0.1743], ["Ge", 0.0, 0.75, 0.1743], ["Ge", 0.25, 0.5, 0.1743], ["Ge", 0.5, 0.25, 0.1743], ["Ge", 0.75, 0.0, 0.1743], ["Ge", 0.5, 0.75, 0.1743], ["Ge", 0.75, 0.5, 0.1743], ["Ge", 0.125, 0.125, 0.1307], ["Ge", 0.375, 0.375, 0.1307], ["Ge", 0.125, 0.625, 0.1307], ["Ge", 0.375, 0.875, 0.1307], ["Ge", 0.625, 0.125, 0.1307], ["Ge", 0.875, 0.375, 0.1307], ["Ge", 0.625, 0.625, 0.1307], ["Ge", 0.875, 0.875, 0.1307], ["Ge", 0.9979, 0.0009, 0.0855], ["Ge", 0.2473, 0.2467, 0.0892], ["Ge", 0.0014, 0.496, 0.0863], ["Ge", 0.2502, 0.7499, 0.086], ["Ge", 0.5097, 0.9952, 0.0872], ["Ge", 0.7507, 0.2468, 0.086], ["Ge", 0.4966, 0.5082, 0.0867], ["Ge", 0.7516, 0.7455, 0.0861], ["Ge", 0.1173, 0.3604, 0.0438], ["Ge", 0.3779, 0.1232, 0.0493], ["Ge", 0.1275, 0.8774, 0.0427], ["Ge", 0.3739, 0.6296, 0.0394], ["Ge", 0.6184, 0.3793, 0.0447], ["Ge", 0.8556, 0.1066, 0.04], ["Ge", 0.6389, 0.8763, 0.0404], ["Ge", 0.8921, 0.637, 0.0404], ["Ge", 0.9662, 0.2499, 0.9998], ["Ge", 0.2633, 0.005, 0.0028], ["Ge", 0.009, 0.7677, 0.9923], ["Ge", 0.2606, 0.4692, 0.0041], ["Ge", 0.4722, 0.2668, 0.0064], ["Ge", 0.7832, 0.9503, 0.9872], ["Ge", 0.4805, 0.786, 0.9979], ["Ge", 0.7776, 0.4817, 0.0082], ["N", 0.6485, 0.6561, 0.5623], ["O", 0.3561, 0.8838, 0.9834], ["O", 0.913, 0.2696, 0.8488], ["O", 0.291, 0.0611, 0.719], ["O", 0.5139, 0.6398, 0.7492], ["Y", 0.2998, 0.764, 0.9234], ["Y", 0.5981, 0.8579, 0.8958], ["O", 0.9243, 0.7925, 0.7156], ["O", 0.8785, 0.5187, 0.7068], ["Al", 0.8103, 0.5599, 0.6608], ["O", 0.6482, 0.9786, 0.5412], ["O", 0.4066, 0.8637, 0.8782], ["O", 0.4847, 0.2197, 0.7389], ["Y", 0.9814, 0.104, 0.8327], ["O", 0.3299, 0.2648, 0.887], ["O", 0.5612, 0.0241, 0.7778], ["Al", 0.6174, 0.1163, 0.9327], ["O", 0.8563, 0.0437, 0.6558], ["Y", 0.2151, 0.4686, 0.7577], ["O", 0.7324, 0.8492, 0.6182], ["O", 0.8995, 0.6599, 0.6331], ["O", 0.5052, 0.7468, 0.9468], ["O", 0.0148, 0.4401, 0.7651], ["Y", 0.4977, 0.8381, 0.7597], ["N", 0.9228, 0.887, 0.9714], ["Y", 0.0467, 0.9962, 0.923], ["O", 0.7384, 0.5936, 0.7831], ["Y", 0.6039, 0.8072, 0.6615], ["Y", 0.6465, 0.2838, 0.62], ["Y", 0.6912, 0.4021, 0.8106], ["Y", 0.3795, 0.439, 0.8494], ["O", 0.0672, 0.0196, 0.4843], ["Al", 0.2708, 0.4932, 0.5653], ["O", 0.5147, 0.4488, 0.4798], ["O", 0.3252, 0.819, 0.7167], ["Al", 0.4733, 0.1505, 0.7876], ["Al", 0.6548, 0.6551, 0.8274], ["O", 0.9702, 0.6168, 0.8356], ["O", 0.1244, 0.129, 0.8797], ["O", 0.1636, 0.8021, 0.6619], ["N", 0.7543, 0.0315, 0.833], ["O", 0.9068, 0.5856, 0.9263], ["O", 0.455, 0.272, 0.6359], ["O", 0.0923, 0.1412, 0.7779], ["O", 0.5919, 0.9875, 0.6855], ["Al", 0.8122, 0.8639, 0.7438], ["O", 0.108, 0.6347, 0.4506], ["O", 0.2491, 0.7746, 0.49], ["O", 0.4642, 0.894, 0.5774], ["Y", 0.4469, 0.1151, 0.6803], ["O", 0.0916, 0.0147, 0.6723], ["Y", 0.8328, 0.7256, 0.5773], ["O", 0.938, 0.896, 0.5871], ["Y", 0.5154, 0.5731, 0.5997], ["N", 0.8052, 0.0249, 0.7379], ["O", 0.8534, 0.446, 0.5465], ["O", 0.0976, 0.088, 0.5697], ["Y", 0.3222, 0.0623, 0.8748], ["O", 0.1029, 0.6957, 0.9546], ["Al", 0.7306, 0.0636, 0.6887], ["Y", 0.029, 0.162, 0.6279], ["O", 0.7637, 0.3487, 0.4774], ["Y", 0.6716, 0.5133, 0.5179], ["Al", 0.223, 0.0576, 0.7679], ["Al", 0.9002, 0.3755, 0.5015], ["N", 0.6762, 0.7901, 0.7295], ["O", 0.7046, 0.2122, 0.9014], ["Al", 0.2252, 0.7912, 0.7586], ["N", 0.2296, 0.8129, 0.5742], ["Al", 0.6461, 0.1328, 0.8572], ["Y", 0.4666, 0.2887, 0.5179], ["O", 0.0096, 0.2777, 0.4977], ["O", 0.329, 0.7882, 0.7975], ["Y", 0.7844, 0.0215, 0.5907], ["Al", 0.399, 0.7471, 0.8415], ["Al", 0.2713, 0.6996, 0.5375], ["N", 0.6871, 0.9787, 0.9464], ["O", 0.9524, 0.9404, 0.8689], ["O", 0.8696, 0.8264, 0.7925], ["O", 0.5705, 0.5235, 0.8387], ["O", 0.5467, 0.7669, 0.8246], ["Al", 0.055, 0.549, 0.9336], ["Al", 0.5261, 0.034, 0.5719], ["Y", 0.9774, 0.8436, 0.655], ["Al", 0.8814, 0.3749, 0.5945], ["O", 0.3346, 0.0921, 0.8053], ["O", 0.152, 0.6564, 0.7504], ["Al", 0.663, 0.6262, 0.7332], ["Y", 0.2675, 0.6442, 0.674], ["O", 0.6938, 0.7072, 0.479], ["Y", 0.9902, 0.0901, 0.7229], ["Al", 0.0468, 0.6155, 0.5043], ["O", 0.8622, 0.3719, 0.983], ["Al", 0.6267, 0.2805, 0.7303], ["O", 0.304, 0.249, 0.4794], ["O", 0.2991, 0.3402, 0.5579], ["O", 0.5549, 0.2286, 0.8271], ["O", 0.5779, 0.3923, 0.5628], ["O", 0.4228, 0.7241, 0.6367], ["Y", 0.078, 0.9022, 0.5443], ["Y", 0.1803, 0.2766, 0.924], ["Al", 0.2348, 0.937, 0.6853], ["O", 0.4735, 0.9231, 0.477], ["Y", 0.8558, 0.3383, 0.9069], ["O", 0.3596, 0.3582, 0.9845], ["Y", 0.9499, 0.6517, 0.7663], ["O", 0.2084, 0.0991, 0.9649], ["Y", 0.564, 0.8126, 0.5255], ["O", 0.6684, 0.6133, 0.6758], ["O", 0.2076, 0.9171, 0.9098], ["Al", 0.3487, 0.8494, 0.6103], ["O", 0.1648, 0.5688, 0.5337], ["O", 0.1826, 0.4805, 0.9573], ["O", 0.3953, 0.4275, 0.7841], ["O", 0.5335, 0.1954, 0.9658], ["O", 0.9561, 0.5076, 0.4777], ["N", 0.7515, 0.7421, 0.8654], ["O", 0.5375, 0.0579, 0.8891], ["O", 0.803, 0.4731, 0.8621], ["O", 0.9888, 0.204, 0.9488], ["Y", 0.0204, 0.4309, 0.8332], ["Al", 0.7129, 0.0751, 0.7801], ["Y", 0.151, 0.188, 0.5185], ["O", 0.7192, 0.2344, 0.7705], ["O", 0.6124, 0.4332, 0.7379], ["O", 0.3425, 0.9688, 0.6458], ["O", 0.6702, 0.2124, 0.6846], ["O", 0.2023, 0.4437, 0.8253], ["N", 0.5852, 0.1661, 0.4664], ["Al", 0.9849, 0.4067, 0.7121], ["O", 0.4161, 0.1457, 0.5632], ["O", 0.978, 0.2595, 0.6944], ["Al", 0.3416, 0.246, 0.6008], ["O", 0.8754, 0.8768, 0.4564], ["O", 0.123, 0.4523, 0.6898], ["Al", 0.4678, 0.4947, 0.7438], ["O", 0.0254, 0.3663, 0.6118], ["O", 0.6132, 0.0984, 0.6098], ["Al", 0.8588, 0.6201, 0.8748], ["O", 0.1466, 0.9227, 0.7613], ["O", 0.3447, 0.6341, 0.8732], ["O", 0.2145, 0.2505, 0.6324], ["O", 0.7776, 0.4374, 0.6285], ["Al", 0.8303, 0.8783, 0.8416], ["O", 0.9764, 0.73, 0.5269], ["O", 0.048, 0.4166, 0.9028], ["O", 0.8374, 0.2235, 0.5937], ["N", 0.3887, 0.5996, 0.5515], ["O", 0.2453, 0.5052, 0.6187], ["Al", 0.1542, 0.3953, 0.6407], ["O", 0.3534, 0.5067, 0.7087]]}, "definitions": "The barrier for holes is the channel's valence edge less the insulator's, and that for electrons is the insulator's conduction edge less the channel's. By our own rule, the glass's valence edge passes over one filled level for every 20 anions, which in oxides usually puts it 0.2 to 0.7 eV under the highest, and with nitrogen can put it further. Its conduction edge passes over up to as many empty levels that are spread over fewer than ten atoms.", "run_times": ["r²SCAN and HSE06 on the channel's crystal in our DFT code (8 atoms): 44 s on 16 vCPUs (Intel Xeon).", "melt, quench and vibrations of the glass with PET-MAD, 6 runs (112 atoms): 2,210 to 2,856 s each on 4 vCPUs (AMD EPYC).", "r²SCAN relaxation of the glass in our DFT code, 6 runs (112 atoms): 178 to 834 s each on 16 vCPUs (AMD EPYC, Intel Xeon).", "levels of the glass in our DFT code, once with HSE06 and twice with dielectric-dependent PBE0, 6 runs (112 atoms): 197 to 397 s each on 16 vCPUs (AMD EPYC, Intel Xeon).", "melt and quench of the insulator on the channel with PET-MAD, 10 runs (239 atoms): 533 to 1,146 s each on 16 vCPUs (AMD EPYC, Intel Xeon).", "r²SCAN relaxation of the stack in our DFT code, 10 runs (239 atoms): 267 to 587 s each on 16 vCPUs (AMD EPYC, Intel Xeon)."]}